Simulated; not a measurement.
{"material": "amorphous SiO₂/largely crystalline HfO₂ with an oxide layer of 75% Ge and 25% In", "family": "dipole layers between amorphous silica and largely crystalline hafnia", "design": {"dopant": "In", "codopant": "Ge", "share": 75}, "added_cations_1e14_per_cm2": {"Ge": 5.44, "In": 1.81}, "method": "Learned potentials made this structure. NEP89 quenched the two films, and PET-MAD relaxed them, and then, with every mass set to 25 u, melted the middle of the stack at 5000 K, held it at 3200 K for 4.5 ps, cooled it to 1400 K in 9 ps and then to 100 K, and relaxed it. r²SCAN at 500 eV (PAW, Γ point, dipole correction) then relaxed it for up to 12 steps, towards 0.12 eV/Å. Atoms tagged 0 stayed where the potentials put them, and those tagged 2 moved as one body. The undoped stacks' and crystalline oxides' values were calculated beforehand in the DFT code, with the same PAW files. A threshold shift is the vacuum step of a blank, which is the same stack with a layer of HfO₂, less this stack's.", "check_against_measurements": "This method missed its check: for six elements, differences between mean shifts were 0.32 V off, where 0.25 was allowed and predicting no change gives 0.44. That supports a large change's direction, and not its size. The other quantities are unchecked. No measured shift was compared for Ge. No measured shift was compared for In.", "limits": "There is no silicon channel, gate metal or fixed charge, and the layer was put at the interface by hand. The potentials have no explicit long-range electrostatics. PET-MAD's energies favour large dipoles more than r²SCAN's do, so it probably exaggerates differences between layers. The slab's free faces can set its gap. The melt's height is fixed by an assumed volume for each oxide, which the added thickness mostly repeats.", "note": "This is one small glass. Its step scatters from glass to glass by 0.6 to 1.2 V, depending on the layer, so only the mean of many is a prediction. A state's shares are as the DFT code divides it among the atoms, and another division would give other shares.", "zero_of_the_shifts": "The blank only adds HfO₂ to HfO₂, which should shift nothing, yet its vacuum step lies 0.26 ± 0.05 V from that of the stack with no layer, for an unknown cause. So the zero of these shifts is unsure by about that much, and those from the blank were mostly more negative than the measured ones. This layer's mean shift is negative from the blank and positive from the stack with no layer, so the calculation doesn't show which way it moves a threshold.", "threshold_shift_of_all_cells_V": {"mean": -0.107, "standard_error": 0.071, "cells": 124, "mean_from_the_stack_with_no_layer": 0.168}, "r2SCAN": {"vacuum_step_hafnia_less_silica_eV": -2.106, "slab_gap_eV": 3.551, "highest_filled_state_shares": {"O": 0.95, "Si": 0.03, "Hf": 0.0, "In": 0.02, "Ge": 0.0}, "lowest_empty_state_shares": {"O": 0.55, "Si": 0.01, "Hf": 0.12, "In": 0.24, "Ge": 0.09}, "threshold_shift_V": 0.936, "largest_force_left_eV_per_angstrom": 0.24, "dopants": {"Ge": {"effective_coordination_number": 3.92, "oxygen_bond_angstrom": 1.759, "share_of_its_oxygens_on_Si": 0.22, "share_of_its_oxygens_on_Hf": 0.7}, "In": {"effective_coordination_number": 4.32, "oxygen_bond_angstrom": 2.098, "share_of_its_oxygens_on_Si": 0.33, "share_of_its_oxygens_on_Hf": 0.56}}, "Si_O_Si_bridges": 43, "oxygens_on_one_Si": 10, "O_O_bonds": 0}, "structure_from_the_learned_potentials": {"cell_angstrom": [10.5, 10.5, 29.0], "elements": "O O O O O Si Si O O O O O O O Si O O Si O O O Si Si Si Si O O Si O O O Si O Si O O O O O O O Si O O O Si O Si O O Si Si O O Si O Si O O Si Si O O O Si O Si O O Si O Si Hf Hf Hf Hf Hf O O O O Hf O O Hf O Hf Hf Hf O O O O Hf O Hf O O O O O O O O O O O O O O O Hf Hf O Hf O Hf O O O Hf O Hf O O O O Hf O Hf O Hf Hf Hf O O O O O O O O O Hf O In Ge In Ge O Ge O O O O O O Ge O O O Ge Ge O O O O", "tags": "11101111001111100001111010001011000001101101100001000001001011000110000121212121212221212211122211122221221121121221221211112211111121221221221111111111111111111111111", "positions_angstrom": [[0.545, 6.227, 12.017], [2.217, 7.576, 10.412], [2.034, 4.94, 10.098], [6.349, 4.383, 5.732], [6.891, 8.908, 9.272], [4.589, 6.378, 12.578], [1.964, 6.169, 11.203], [5.525, 5.515, 11.555], [3.03, 7.819, 6.084], [0.044, 4.913, 8.462], [10.092, 0.239, 10.147], [5.009, 6.044, 14.124], [7.836, 9.983, 11.256], [7.833, 4.65, 11.045], [8.856, 9.274, 13.939], [4.617, 9.996, 6.253], [5.6, 1.878, 5.738], [1.66, 4.864, 8.519], [2.139, 3.711, 7.486], [3.068, 5.866, 12.332], [4.732, 7.897, 12.176], [7.904, 3.068, 10.703], [2.482, 8.855, 9.444], [7.954, 4.515, 5.996], [6.849, 5.926, 10.753], [3.749, 8.804, 8.433], [10.024, 2.492, 7.418], [2.183, 3.877, 5.866], [6.501, 2.697, 10.004], [4.959, 3.397, 7.811], [9.682, 10.271, 12.889], [2.922, 1.272, 13.756], [3.728, 3.622, 5.436], [8.817, 10.15, 6.132], [9.662, 0.844, 5.401], [1.021, 2.878, 5.27], [1.15, 9.013, 8.431], [6.652, 3.651, 14.116], [6.53, 6.321, 9.198], [2.187, 6.271, 7.924], [9.306, 4.729, 13.665], [3.667, 0.825, 10.969], [5.723, 0.973, 8.211], [9.422, 8.364, 9.769], [2.673, 10.189, 10.333], [6.803, 7.678, 8.283], [1.872, 5.429, 5.457], [10.202, 9.527, 8.915], [5.679, 7.827, 7.114], [1.731, 4.951, 19.072], [5.149, 3.364, 6.184], [10.038, 2.383, 5.79], [9.385, 9.998, 7.634], [8.171, 4.303, 7.612], [5.798, 0.552, 6.629], [3.956, 1.987, 9.851], [9.48, 3.697, 8.36], [8.848, 3.365, 5.25], [8.47, 1.956, 11.828], [4.233, 8.568, 6.919], [7.963, 8.602, 10.462], [9.164, 2.964, 9.716], [7.244, 10.468, 6.249], [8.555, 5.945, 5.48], [9.135, 7.288, 6.199], [2.85, 1.57, 12.183], [5.283, 2.307, 8.999], [8.223, 7.359, 7.558], [0.26, 7.228, 6.377], [1.817, 6.752, 6.412], [8.934, 8.699, 5.398], [9.137, 0.424, 11.494], [0.955, 1.413, 23.314], [7.747, 6.643, 17.841], [3.549, 3.164, 22.229], [5.274, 1.934, 15.932], [8.798, 6.664, 22.206], [6.288, 10.204, 19.343], [2.433, 4.912, 21.933], [8.94, 6.659, 20.049], [7.678, 4.914, 21.921], [5.538, 4.716, 19.577], [4.92, 3.168, 23.702], [7.362, 10.158, 23.739], [6.214, 1.412, 23.325], [9.139, 10.1, 20.19], [3.55, 6.665, 22.226], [10.4, 1.241, 19.594], [8.796, 10.163, 22.205], [2.106, 3.161, 23.75], [0.915, 6.822, 20.307], [3.744, 6.896, 20.073], [4.219, 4.924, 18.25], [6.215, 4.913, 23.322], [10.164, 3.163, 23.681], [0.959, 4.911, 23.316], [8.977, 1.146, 18.053], [4.47, 1.105, 14.306], [7.271, 9.458, 13.918], [4.959, 1.42, 21.744], [4.96, 8.414, 21.742], [7.363, 6.664, 23.737], [2.105, 6.664, 23.743], [4.48, 8.845, 14.904], [7.679, 8.413, 21.918], [10.207, 1.417, 21.724], [6.383, 2.695, 19.103], [1.551, 4.029, 16.705], [10.207, 8.417, 21.726], [4.093, 1.648, 17.679], [3.992, 3.123, 20.075], [6.216, 8.411, 23.321], [10.276, 8.464, 19.626], [7.363, 3.165, 23.739], [0.958, 8.414, 23.313], [1.643, 7.855, 18.102], [3.548, 10.167, 22.225], [4.919, 10.167, 23.697], [1.025, 10.057, 19.435], [2.104, 10.164, 23.746], [8.057, 2.994, 17.976], [9.355, 3.212, 19.795], [8.564, 3.178, 14.576], [4.268, 8.867, 17.756], [10.166, 6.665, 23.68], [4.919, 6.665, 23.702], [1.474, 2.31, 19.109], [5.212, 8.576, 19.629], [6.193, 0.103, 16.497], [8.156, 9.986, 17.076], [6.816, 8.277, 16.938], [10.244, 5.136, 19.68], [8.796, 3.164, 22.206], [4.988, 1.276, 19.591], [2.431, 1.416, 21.931], [10.207, 4.912, 21.728], [1.117, 0.553, 16.86], [2.434, 8.417, 21.932], [4.957, 4.918, 21.743], [3.764, 10.14, 20.051], [10.163, 10.169, 23.679], [7.678, 1.413, 21.927], [7.466, 4.802, 18.684], [2.807, 3.405, 18.11], [9.328, 7.736, 13.66], [5.416, 9.533, 13.112], [5.342, 9.026, 16.322], [2.407, 9.858, 17.9], [5.857, 4.901, 15.096], [9.226, 9.695, 15.498], [0.182, 5.0, 16.372], [6.219, 6.854, 19.234], [1.918, 0.012, 14.163], [5.028, 0.255, 11.552], [9.914, 1.744, 14.739], [9.892, 5.841, 17.758], [6.98, 5.706, 16.2], [0.951, 1.103, 15.216], [2.187, 2.358, 14.741], [8.99, 8.423, 18.046], [7.599, 7.275, 11.318], [2.277, 6.636, 19.183], [10.192, 6.234, 13.541], [9.283, 3.864, 16.36], [7.261, 2.358, 16.244], [0.546, 6.132, 15.107], [4.738, 3.826, 15.959]]}, "structure_after_r2SCAN": {"cell_angstrom": [10.5, 10.5, 29.0], "elements": "O O O O O Si Si O O O O O O O Si O O Si O O O Si Si Si Si O O Si O O O Si O Si O O O O O O O Si O O O Si O Si O O Si Si O O Si O Si O O Si Si O O O Si O Si O O Si O Si Hf Hf Hf Hf Hf O O O O Hf O O Hf O Hf Hf Hf O O O O Hf O Hf O O O O O O O O O O O O O O O Hf Hf O Hf O Hf O O O Hf O Hf O O O O Hf O Hf O Hf Hf Hf O O O O O O O O O Hf O In Ge In Ge O Ge O O O O O O Ge O O O Ge Ge O O O O", "tags": "11101111001111100001111010001011000001101101100001000001001011000110000121212121212221212211122211122221221121121221221211112211111121221221221111111111111111111111111", "positions_angstrom": [[0.551, 6.426, 11.849], [2.313, 7.62, 10.37], [2.054, 4.97, 10.098], [6.349, 4.383, 5.732], [6.94, 8.891, 9.302], [4.623, 6.515, 12.517], [2.012, 6.24, 11.149], [5.533, 5.54, 11.579], [3.03, 7.819, 6.084], [0.044, 4.913, 8.462], [10.037, 0.244, 10.12], [5.116, 6.359, 14.075], [7.894, 9.867, 11.376], [7.818, 4.634, 11.049], [9.012, 9.633, 14.037], [4.617, 9.996, 6.253], [5.6, 1.878, 5.738], [1.66, 4.864, 8.519], [2.139, 3.711, 7.486], [3.094, 5.999, 12.322], [4.815, 7.999, 11.995], [7.864, 3.071, 10.655], [2.492, 8.904, 9.427], [7.954, 4.515, 5.996], [6.857, 5.914, 10.757], [3.749, 8.804, 8.433], [10.024, 2.492, 7.418], [2.183, 3.877, 5.866], [6.462, 2.745, 9.958], [4.959, 3.397, 7.811], [9.749, 10.574, 12.896], [3.05, 1.627, 13.749], [3.728, 3.622, 5.436], [8.817, 10.15, 6.132], [9.662, 0.844, 5.401], [1.021, 2.878, 5.27], [1.15, 9.013, 8.431], [6.74, 3.934, 14.301], [6.529, 6.33, 9.214], [2.187, 6.271, 7.924], [9.292, 5.226, 13.607], [3.673, 0.874, 10.934], [5.723, 0.973, 8.211], [9.472, 8.339, 9.777], [2.674, 10.234, 10.322], [6.803, 7.678, 8.283], [1.872, 5.429, 5.457], [10.202, 9.527, 8.915], [5.679, 7.827, 7.114], [2.547, 5.89, 18.644], [5.149, 3.364, 6.184], [10.038, 2.383, 5.79], [9.385, 9.998, 7.634], [8.171, 4.303, 7.612], [5.798, 0.552, 6.629], [3.908, 2.025, 9.799], [9.48, 3.697, 8.36], [8.848, 3.365, 5.25], [8.342, 1.924, 11.734], [4.233, 8.568, 6.919], [8.023, 8.542, 10.472], [9.158, 2.974, 9.716], [7.244, 10.468, 6.249], [8.555, 5.945, 5.48], [9.135, 7.288, 6.199], [2.892, 1.611, 12.156], [5.257, 2.309, 8.978], [8.223, 7.359, 7.558], [0.26, 7.228, 6.377], [1.817, 6.752, 6.412], [8.934, 8.699, 5.398], [9.111, 0.476, 11.465], [1.723, 2.21, 23.022], [8.411, 7.386, 17.704], [4.317, 3.961, 21.937], [5.743, 2.525, 15.615], [9.566, 7.461, 21.914], [7.048, 11.038, 18.83], [3.201, 5.709, 21.641], [9.744, 7.378, 19.757], [8.446, 5.712, 21.629], [6.296, 5.506, 19.401], [5.688, 3.965, 23.41], [8.13, 10.955, 23.447], [6.982, 2.209, 23.033], [9.879, 10.88, 19.887], [4.318, 7.462, 21.934], [11.223, 2.032, 19.24], [9.564, 10.96, 21.913], [2.874, 3.958, 23.458], [1.687, 7.616, 20.052], [4.461, 7.813, 19.74], [5.05, 5.793, 18.022], [6.983, 5.71, 23.03], [10.932, 3.96, 23.389], [1.727, 5.708, 23.024], [9.617, 1.901, 17.89], [4.597, 1.641, 14.276], [7.382, 9.612, 14.065], [5.727, 2.217, 21.452], [5.728, 9.211, 21.45], [8.131, 7.461, 23.445], [2.873, 7.461, 23.45], [4.812, 9.267, 14.739], [8.447, 9.21, 21.626], [10.974, 2.214, 21.432], [7.125, 3.489, 19.198], [2.198, 4.734, 16.422], [10.975, 9.214, 21.434], [4.64, 2.251, 17.5], [4.675, 3.922, 19.771], [6.984, 9.208, 23.029], [11.019, 9.264, 19.352], [8.131, 3.962, 23.447], [1.726, 9.212, 23.021], [2.226, 8.782, 17.843], [4.316, 10.964, 21.933], [5.687, 10.964, 23.405], [1.856, 10.872, 19.351], [2.872, 10.961, 23.454], [8.703, 3.714, 17.968], [10.079, 4.009, 19.597], [8.803, 3.712, 14.7], [4.865, 9.641, 17.461], [10.933, 7.462, 23.388], [5.687, 7.462, 23.41], [2.156, 3.291, 18.839], [5.951, 9.336, 19.208], [6.7, 0.74, 16.086], [8.53, 10.778, 17.219], [7.218, 8.939, 16.996], [11.105, 5.886, 19.397], [9.564, 3.961, 21.914], [5.666, 2.093, 19.328], [3.199, 2.213, 21.639], [10.975, 5.709, 21.436], [1.472, 1.356, 16.943], [3.202, 9.214, 21.64], [5.725, 5.715, 21.451], [4.605, 10.906, 19.812], [10.931, 10.966, 23.387], [8.446, 2.21, 21.635], [8.145, 5.568, 18.466], [3.606, 4.302, 17.771], [9.5, 8.115, 13.707], [5.703, 9.58, 12.843], [5.947, 9.625, 15.927], [3.124, 10.78, 17.664], [6.089, 5.452, 15.161], [9.401, 10.233, 15.499], [0.757, 5.58, 16.141], [7.013, 7.589, 19.22], [2.115, 0.419, 14.432], [5.096, 0.376, 11.444], [10.037, 2.201, 14.698], [10.549, 6.538, 17.486], [7.363, 6.285, 16.005], [1.107, 1.668, 15.243], [2.226, 2.857, 14.467], [9.531, 9.158, 17.928], [7.655, 7.231, 11.341], [2.992, 7.579, 18.855], [10.304, 6.617, 13.396], [9.865, 4.435, 16.27], [7.674, 3.019, 16.401], [0.947, 6.53, 14.726], [4.942, 4.347, 16.015]]}, "run_times": ["melt and quench of 2 cells with the learned potential PET-MAD, 64 runs (167 atoms): 2,345 to 8,513 s each on 4 vCPUs (AMD EPYC, Intel Xeon).", "r²SCAN relaxation, 126 runs (167 atoms): 116 to 744 s each on 16 vCPUs (AMD EPYC, Intel Xeon).", "HSE06 single point, 4 runs (167 atoms): 436 to 985 s each on 16 vCPUs (AMD EPYC, Intel Xeon).", "r²SCAN relaxation (167 atoms): 988 s on 16 vCPUs (Intel Xeon)."]}